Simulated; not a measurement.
{"formula": "CaMgAu", "space_group": "Pnma", "property": "surface energy and work function", "of": {"face": "(1 0 0)", "termination": "Ca, with Mg at 0.76 Å beneath it as cut"}, "method": {"name": "r²SCAN on a slab", "program": "dft", "known_error": "In our r²SCAN tests, work functions were 0.2 eV too low on average and up to 0.7 (37 faces of 16 crystals), and five elements' mean surface energies within 21% of measurement; compounds' are untested."}, "notes": ["The surface stress is rough: in our test on one face of a metal, it went from 0.8 to 1.9 N/m with the mesh and the thickness.", "The slab is bare and stoichiometric. A learned potential (PET-OMat) chose its cut and starting positions, from which r²SCAN relaxed it. A reconstruction may have been missed, and no other thickness was tried.", "The values leave out spin–orbit coupling."], "values": {"surface_energy_J_per_m2": 0.86, "work_function_eV": 2.81, "tensile_surface_stress_averaged_over_directions_N_per_m": 1.1, "outer_atoms_move_out_from_slab_middle_A": {"Ca": -0.13}}, "structure": {"cell": {"a": 7.419, "b": 4.383, "c": 8.677}, "sites": [["Ca", "4c", 0.0347, 0.25, 0.1748], ["Mg", "4c", 0.1374, 0.25, 0.5613], ["Au", "4c", 0.2662, 0.25, 0.8737]], "relaxed_in": "r²SCAN", "starting_structure": "a calculated one from the Materials Cloud three-dimensional crystals database, as copied in the data set Massive Atomic Diversity", "slab": {"atoms": 24, "thickness_A": 14.8, "surface_cell": {"a": 4.38, "b": 8.68, "gamma": 90.0}}}, "ground_state": {"method": "r²SCAN", "program": "dft", "energy_above_hull_meV_per_atom": 0, "magnetic_order": "none"}, "notes_on_the_results": {"notes": ["The cut breaks 15.8 Ca–Mg (3.42 to 3.59 Å), 10.5 Ca–Au (3.16 Å), 5.3 Ca–Ca (3.78 Å), 5.3 Mg–Au (2.81 Å) and 5.3 Mg–Mg (3.18 Å) bonds per nm², for the two new faces together."]}, "run_times": {"this_property": ["The learned potential PET-OMat, first guess at the structure, which DFT may not use (12 atoms): 9 s on 4 vCPUs (Intel Xeon).", "The learned potential PET-OMat, screening and relaxations of candidate slabs, 3 runs (at most 112 atoms): from 35 s (1 face) to 3.3 min (13 faces) on 16 vCPUs (AMD EPYC), summing to 4.7 min.", "r²SCAN relaxation in a fixed cell, 3 runs (24 atoms, cell with vacuum, 4 steps): from 29 s to 57 s (both of those: 45 k-points) on 16 vCPUs (AMD EPYC), summing to 2.0 min.", "r²SCAN single point, 6 runs: from 28 s (12 atoms, 780 k-points) to 74 s (24 atoms, 104 k-points, cell with vacuum) on 16 vCPUs (AMD EPYC), summing to 3.7 min.", "Together these used 2.8 vCPU-hours.", "These runs were for 3 cuts of its faces together."]}}